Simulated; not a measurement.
{"material": "amorphous Ti₃₉Al₃₂Zr₂₉ oxide", "family": "amorphous high-κ oxides", "design": {"base": "Ti", "second": "Zr", "second_percent": 29, "third": "Al", "third_percent": 32, "fourth": null, "fourth_percent": 0, "nitrogen": 0}, "nominal_atomic_percent": {"Al": 11.27, "O": 64.79, "Ti": 13.73, "Zr": 10.21}, "method": "One cell of this glass, which learned potentials quenched from the melt and DFT then relaxed. One cell's values scatter about the glass's. Springs kept the hot anions from pairing. So fast a quench leaves more disorder than a real glass has, and the composition may really crystallise or unmix. VASP then calculated the cells in r²SCAN+rVV10 at one k-point, without spin. A cell counts as relaxed if no force is over 0.15 eV/Å. A learned potential proposes how the ions follow a strain or a field, and directions in which it slides are pinned. That can leave one cell's modulus a fifth too high. The moduli are Voigt's averages, an upper bound. Neighbours are counted within 1.32 times the cation's usual distance to its three nearest anions, and their means are over the cations. The mean bond length averages each kind of bond's median. The formation energy is from the elements' crystals and molecules, whose runs had their own cutoff and k-meshes, with no correction. The electrons' responses are plain r²SCAN's. The spectrum is of independent electrons on a finer mesh, with the empty bands raised by HSE06's shift. Tauc's line is fitted where α is 30,000 to 200,000 per cm, and no gap is given where it ends well below the cells' lowest transitions. The index is at 633 nm, from ε∞ in a finite field, with that spectrum's dispersion.", "check_against_measurements": {"summary": "Against measurements on dense films and bulk glasses of oxides and oxynitrides, this method's mean error, and its root-mean-square error in a change, were: density 1% low and 5% (45 cases); Young's modulus 18% low and 21% (29 cases); index 1% high and 3% (34 cases); dielectric constant κ 3% low and 37% (76 cases); Tauc gap 13% low and 23% (31 cases, and 1 with no value). Over amorphous materials of all sorts, they were 1% high and 2% for 50 bond lengths, and 1% high and 13% for 53 coordination numbers. No formation energy or thermal conductivity was compared.", "properties": {"density": {"bar": "met", "least_change_taken_as_resolved": "12%"}, "Young's modulus": {"bar": "missed, with an error in a change of 21% (23% among films), against a bar of 11% and 64% for predicting no change", "least_change_taken_as_resolved": "26%"}, "refractive index": {"bar": "missed, with an error in a change of 4.1% among films, against a bar of 3.5% and 19% for predicting no change", "least_change_taken_as_resolved": "7%"}, "dielectric constant κ": {"bar": "missed, with an error in a change of 37% (45% among films), against a bar of 15% and 90% for predicting no change", "least_change_taken_as_resolved": "57%"}, "Tauc gap": {"bar": "missed, with an error in a change of 23%, against a bar of 9% and 39% for predicting no change", "least_change_taken_as_resolved": "26%"}, "mean bond length": {"bar": "missed, with an error in a change of 2.7% among films, against a bar of 2% and 22% for predicting no change", "least_change_taken_as_resolved": "4%"}, "mean coordination number": {"bar": "missed, with an error in a change of 13% (15% among films), against a bar of 10% and 69% for predicting no change", "least_change_taken_as_resolved": "17%"}}}, "atoms_in_the_cell": {"Al": 12, "O": 64, "Ti": 13, "Zr": 10}, "density_g_per_cm3": 4.184, "youngs_modulus_gpa": 124.206, "mean_coordination": 5.571, "mean_bond_length_angstrom": 1.958, "formation_energy_ev_per_atom": -3.383, "static_dielectric_constant": 18.333, "refractive_index": 2.104, "tauc_gap_ev": 4.383, "bulk_modulus_gpa": 116.006, "shear_modulus_gpa": 46.993, "electronic_dielectric_constant": 4.253, "hse06_gap_between_levels_at_gamma_ev": 4.333, "failures": [], "structure_from_the_learned_potential": {"cubic_cell_side_angstrom": 10.461, "positions_angstrom": {"Al": [[0.805, 9.672, 9.497], [9.859, 8.503, 1.911], [8.913, 1.302, 8.514], [7.954, 7.327, 5.757], [9.343, 4.338, 4.969], [3.837, 5.769, 8.08], [5.897, 4.778, 0.011], [0.63, 5.29, 2.642], [7.104, 2.227, 4.618], [6.157, 5.181, 5.995], [9.622, 8.838, 7.433], [5.088, 3.058, 2.411]], "O": [[5.887, 1.083, 5.406], [3.562, 6.552, 4.388], [3.363, 0.743, 5.305], [6.422, 6.855, 1.944], [6.324, 3.114, 9.866], [7.289, 1.267, 7.798], [0.364, 9.476, 6.143], [1.983, 3.19, 9.666], [1.673, 4.21, 3.683], [9.28, 7.121, 6.942], [6.184, 3.314, 5.862], [6.841, 3.251, 3.129], [8.185, 8.002, 9.466], [5.901, 1.742, 1.443], [4.397, 5.147, 6.539], [8.878, 2.107, 10.098], [3.528, 0.415, 2.771], [7.947, 5.308, 5.287], [5.663, 9.152, 10.294], [5.878, 8.966, 4.904], [0.839, 1.388, 4.963], [0.31, 4.394, 5.974], [8.154, 8.821, 1.627], [0.243, 6.968, 2.114], [9.971, 9.424, 3.472], [6.646, 6.784, 6.798], [5.835, 9.719, 2.541], [1.853, 1.569, 7.382], [8.014, 7.538, 4.008], [5.153, 9.77, 7.545], [1.889, 6.336, 10.187], [4.943, 4.682, 1.577], [4.266, 4.865, 9.551], [8.89, 2.598, 4.895], [2.413, 9.866, 8.252], [0.78, 4.218, 1.197], [6.491, 6.303, 9.873], [0.492, 9.033, 0.666], [2.108, 5.707, 7.518], [8.082, 9.196, 6.432], [4.478, 2.427, 7.707], [9.766, 5.432, 9.031], [9.49, 4.878, 3.302], [4.051, 7.45, 8.509], [0.925, 1.508, 2.369], [3.105, 9.18, 0.167], [7.545, 4.479, 1.069], [2.663, 8.809, 5.551], [9.052, 2.103, 2.012], [4.153, 0.905, 9.763], [7.004, 4.488, 7.82], [9.85, 2.379, 7.54], [4.365, 2.929, 3.991], [2.626, 3.199, 5.728], [1.985, 8.81, 3.175], [4.117, 8.021, 2.3], [0.875, 6.666, 4.8], [2.728, 5.908, 2.055], [5.787, 5.562, 4.134], [3.321, 2.789, 1.707], [1.245, 0.877, 10.052], [7.791, 0.506, 3.916], [9.757, 10.234, 8.576], [0.515, 8.129, 8.559]], "Ti": [[4.142, 9.102, 8.955], [2.669, 1.625, 9.043], [4.415, 2.39, 5.857], [6.286, 2.814, 8.054], [0.805, 6.341, 8.728], [6.95, 7.937, 0.321], [7.3, 9.236, 3.391], [2.039, 10.32, 6.47], [0.936, 8.394, 4.597], [7.546, 2.666, 1.051], [4.515, 6.298, 2.879], [6.423, 10.064, 6.382], [0.666, 2.639, 6.388]], "Zr": [[2.445, 2.232, 3.62], [9.765, 1.048, 3.624], [0.269, 2.373, 0.637], [2.872, 4.466, 0.585], [4.616, 0.1, 1.099], [2.171, 7.806, 1.338], [7.986, 6.213, 8.404], [7.487, 5.517, 3.046], [2.385, 5.272, 5.437], [3.98, 9.322, 3.99]]}}, "structure_relaxed_by_dft": {"cubic_cell_side_angstrom": 10.458, "positions_angstrom": {"Al": [[0.839, 9.685, 9.506], [10.012, 8.367, 1.918], [8.94, 1.386, 8.564], [7.957, 7.28, 5.733], [9.277, 4.272, 4.998], [3.786, 5.722, 8.087], [5.963, 4.806, 0.046], [0.575, 5.212, 2.674], [7.021, 2.198, 4.622], [6.114, 5.168, 6.017], [9.42, 8.818, 7.615], [5.062, 3.011, 2.411]], "O": [[5.867, 1.049, 5.428], [3.611, 6.925, 4.404], [3.261, 0.721, 5.329], [6.286, 6.878, 2.055], [6.385, 3.146, 9.907], [7.306, 1.364, 7.902], [0.154, 9.542, 6.167], [2.089, 3.197, 9.719], [1.807, 4.366, 3.671], [9.251, 7.114, 6.932], [6.127, 3.285, 5.905], [6.825, 3.237, 3.138], [8.123, 8.184, 9.169], [5.893, 1.705, 1.467], [4.349, 5.188, 6.51], [8.927, 2.127, 10.174], [3.696, 0.392, 2.814], [7.895, 5.266, 5.306], [5.601, 9.052, 9.99], [5.865, 9.019, 4.489], [0.785, 1.447, 5.075], [0.313, 4.406, 5.879], [8.384, 8.166, 1.514], [0.454, 6.909, 2.226], [9.78, 9.385, 3.396], [6.594, 6.815, 6.733], [6.535, 9.597, 1.727], [1.887, 1.643, 7.444], [8.035, 7.456, 3.995], [4.963, 9.673, 7.24], [1.899, 6.336, 10.22], [5.009, 4.612, 1.567], [4.339, 4.919, 9.564], [8.779, 2.554, 4.913], [2.319, 9.909, 8.256], [0.833, 4.221, 1.232], [6.632, 6.348, 9.966], [0.563, 8.999, 0.676], [2.06, 5.616, 7.537], [7.984, 9.16, 6.404], [4.452, 2.405, 7.758], [9.727, 5.492, 9.08], [9.457, 4.833, 3.337], [3.934, 7.421, 8.398], [0.924, 1.474, 2.482], [3.104, 9.134, 0.067], [7.591, 4.494, 1.122], [2.422, 8.84, 5.67], [9.063, 2.081, 2.078], [4.18, 0.861, 9.853], [6.885, 4.559, 7.823], [9.848, 2.488, 7.577], [4.414, 2.816, 4.024], [2.653, 3.24, 5.71], [1.861, 8.88, 3.235], [4.187, 8.338, 2.276], [0.874, 6.721, 4.955], [3.024, 6.053, 1.993], [5.708, 5.496, 4.15], [3.279, 2.827, 1.791], [1.257, 0.895, 10.111], [7.717, 0.439, 3.848], [9.772, 10.302, 8.612], [0.458, 8.129, 8.592]], "Ti": [[4.107, 9.07, 8.825], [2.728, 1.619, 9.111], [4.374, 2.361, 5.898], [6.258, 2.82, 8.102], [0.809, 6.352, 8.77], [7.029, 8.062, 0.208], [7.447, 9.122, 3.203], [1.831, 10.402, 6.509], [0.782, 8.423, 4.688], [7.533, 2.653, 1.111], [4.635, 6.466, 2.901], [6.315, 9.891, 6.142], [0.725, 2.731, 6.476]], "Zr": [[2.482, 2.195, 3.655], [9.703, 1.038, 3.698], [0.304, 2.353, 0.725], [2.95, 4.505, 0.627], [4.717, 10.35, 1.118], [2.272, 7.863, 1.361], [7.966, 6.21, 8.366], [7.442, 5.475, 3.051], [2.426, 5.377, 5.406], [3.751, 9.242, 4.14]]}}, "run_times": ["melt and quench on the learned potential PET-MAD-S 1.6 (with VASP's single points, to correct its pressure), 6 runs (97 to 102 atoms): 5,537 to 5,859 s each on 4 vCPUs (Intel Xeon).", "r²SCAN+rVV10 relaxation in VASP, 6 runs (97 to 102 atoms): 265 to 3,418 s each on 16 vCPUs (AMD EPYC, Intel Xeon).", "r²SCAN response to a field in VASP, 4 runs (97 to 102 atoms): 903 to 1,820 s each on 16 vCPUs (AMD EPYC).", "r²SCAN+rVV10 force constants in VASP, 4 runs (97 to 102 atoms): 483 to 745 s each on 16 vCPUs (AMD EPYC).", "r²SCAN+rVV10 elastic constants in VASP, 6 runs (97 to 102 atoms): 744 to 1,177 s each on 16 vCPUs (AMD EPYC, Intel Xeon).", "HSE06 levels in VASP, 4 runs (97 to 102 atoms): 93 to 261 s each on 16 vCPUs (AMD EPYC).", "r²SCAN optical spectrum in VASP, 4 runs (97 to 102 atoms): 427 to 773 s each on 16 vCPUs (AMD EPYC, Intel Xeon)."]}